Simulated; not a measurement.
{"formula": "C9H12N2O3", "space_group": "P-1", "property": "refractive index and optical absorption", "method": {"name": "r²SCAN+rVV10 by independent particles, moved to HSE06's gap, without excitons, local fields, phonons or spin–orbit coupling", "program": "dft", "known_error": "In our tests on three crystals of molecules or rare-gas atoms the refractive index was 6 to 9% too high, partly because their relaxed cells are denser than the measured ones."}, "notes": ["Local fields, which are strong in a molecule or a molecular ion, would lower the index most along its bonds, and can halve the birefringence, though they hardly changed a carbonate's.", "The onsets rest on HSE06's gap, which is too narrow in such crystals, and leave out excitons, which lower a real edge and so take back much of that error, or reverse it. In our two tests, that gap lay 0.3 and 0.4 eV above the measured edge of absorption.", "Coordinates of k are in the reciprocal axes of the conventional cell.", "The remaining notes are on the crystal's structure and ground state.", "In a crystal of molecules, the gap in r²SCAN+rVV10 was typically 35 to 45% narrower than by G₀W₀ in our tests."], "structure": {"cell": {"a": 7.52, "b": 7.898, "c": 8.125, "alpha": 86.3, "beta": 72.68, "gamma": 72.21}, "sites": [["C", "2i", 0.0407, 0.1392, 0.217], ["C", "2i", 0.0464, 0.815, 0.2806], ["C", "2i", 0.1063, 0.9575, 0.1799], ["C", "2i", 0.1533, 0.2195, 0.0843], ["C", "2i", 0.2024, 0.2774, 0.5004], ["C", "2i", 0.2604, 0.3973, 0.6005], ["C", "2i", 0.2828, 0.0844, 0.9688], ["C", "2i", 0.3529, 0.76, 0.9269], ["C", "2i", 0.4619, 0.3222, 0.6206], ["H", "2i", 0.073, 0.797, 0.6693], ["H", "2i", 0.0888, 0.359, 0.4467], ["H", "2i", 0.1458, 0.3584, 0.0751], ["H", "2i", 0.1545, 0.4346, 0.7275], ["H", "2i", 0.2209, 0.0157, 0.5913], ["H", "2i", 0.2586, 0.5217, 0.5323], ["H", "2i", 0.256, 0.678, 0.9519], ["H", "2i", 0.3261, 0.2088, 0.3934], ["H", "2i", 0.3931, 0.0873, 0.8491], ["H", "2i", 0.3888, 0.7899, 0.7904], ["H", "2i", 0.3696, 0.6311, 0.2576], ["H", "2i", 0.4863, 0.6871, 0.9591], ["O", "2i", 0.1567, 0.6571, 0.2656], ["O", "2i", 0.4099, 0.8008, 0.468], ["O", "2i", 0.4878, 0.4081, 0.7413], ["N", "2i", 0.1327, 0.1429, 0.607], ["N", "2i", 0.2549, 0.9266, 0.0265]], "relaxed_in": "r²SCAN+rVV10", "starting_structure": "a measured one from the Crystallography Open Database"}, "values": {"refractive_index_at_long_wavelengths": 1.71, "electronic_permittivity": 2.93, "refractive_index_at_589_nm": 1.75, "refractive_index_at_589_nm_by_polarisation": {"at 34° from c": 1.57, "at 48° from b": 1.81, "at 44° from b": 1.85}, "birefringence_at_long_wavelengths": 0.243, "birefringence_at_589_nm": 0.29, "abbe_number": 25, "onset_of_direct_absorption_at_1_per_μm_eV": 4.52, "onset_above_band_gap_eV": 0.0, "onset_of_direct_absorption_at_10_per_μm_eV": 4.55, "direct_absorption_at_589_nm_per_μm": 0, "efficiency_of_an_ideal_solar_cell_0.5_μm_thick_by_direct_absorption_percent": 0.0}, "ground_state": {"method": "r²SCAN+rVV10", "program": "dft", "energy_above_hull_meV_per_atom": 158, "magnetic_order": "none"}, "notes_on_the_results": {"notes": ["Every transition is moved up by 0.79 eV, which makes the least direct gap 4.52 eV, as in HSE06. That is also its band gap.", "The transition across r²SCAN+rVV10's least direct gap, at the zone-boundary point k = (0.5, 0, 0), is allowed: its Kane energy 2|p|²/m is 1.41 eV, as a mean over polarisations.", "Some polarisation reaches 1 per μm at 4.52 eV, and at 5.39 eV all of them do, a spread of 0.87 eV. The first polarisation lies at 40° from b and the last at 26° from a, 80° apart.", "Up to 12 eV, the mean ε₂, smoothed by 0.1 eV, has 6 peaks, of which the lowest in energy and the most prominent are 3.5 at 4.7 eV, 1.3 at 5.9 eV, 2.8 at 8.0 eV and 1.5 at 9.2 eV.", "The remaining notes are on the crystal's structure and ground state.", "Its volume ends 9% smaller than in the measured structure from which it began. The calculation leaves out thermal and zero-point expansion."]}, "run_times": {"this_property": ["HSE06 single point with band energies (52 atoms, 12 k-points, bands at 7 k-points): 22 s on 16 vCPUs (AMD EPYC).", "r²SCAN+rVV10 single point with independent-particle optics (52 atoms, 45 k-points, 191 bands, k·p interpolation between the k-points): 40 s on 16 vCPUs (AMD EPYC).", "r²SCAN+rVV10 single point with independent-particle optics (52 atoms, 45 k-points, 1 k-point for the optics, 75 empty bands): 27 s on 16 vCPUs (AMD EPYC).", "Together these used 24 vCPU-minutes."]}}